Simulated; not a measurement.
{"series": "A free film of a compound in the phase polar orthorhombic (Pca2₁) with (100) faces, 6 layers of cations thick, in a 1×2 cell, at its crystal's own lattice, bare, doped with 1 × (1 Si for the host's cation) in the cell", "what_changes": "the compound", "about": "These values are gathered from the members' own records, and the series may have further members that aren't given here. A pair of members is compared in the methods that have both. The methods disagree on it if two put it in opposite orders, each by more than any stated margin, and it's otherwise too close to tell if one is within that margin. Signs are counted likewise. A percentage is null where the mean size is within the margin. Agreement between methods doesn't show that they're right.", "quantities": [{"quantity": "the segregation energy from the second to the top layer, in eV for each atom of the first-named dopant", "methods_and_checks": ["Single points, in VASP unless another code is named, on r²SCAN+rVV10 structures that the learned potential PET-MAD searched, at 0 K with static nuclei. One-shot HSE06 is HSE06's energy and levels on r²SCAN+rVV10's orbitals, without self-consistency. Each member is in the lowest form that was found to keep its phase and its dopants' depth, and their sites in those needn't be alike. r²SCAN+rVV10's segregation energies, against 4 estimated from annealed surfaces (Y in ZrO2 and Al2O3, Ca in MgO and Mg in Al2O3): 143% off on average (our mark is 50%), and 3 are too large in size; 4 of 4 have the right sign. This missed our marks. Their trends across dopants, and the solution energies, are unchecked. A search with twice the effort, from another seed, found a lower form, by over 0.05 eV a cell, in 3 of 35 of the dopants' depths that keep their phase. The largest gain was 1.05 eV a cell, or 70% of their mean solution energy."], "members": [{"member": "HfO2", "note": "The film leaves its phase with the dopants in the middle, so no value here counts from that. The undoped film may have such a lower form too, whether or not its own record has found one, so this doesn't show that the dopants cause it.", "r²SCAN+rVV10": -0.437, "r²SCAN": -0.368, "PBEsol": -0.334, "LDA": -0.333, "one-shot HSE06": -0.278}, {"member": "ZrO2", "note": "The film leaves its phase with the dopants in the second layer and in the middle, so no value here counts from that. The undoped film may have such a lower form too, whether or not its own record has found one, so this doesn't show that the dopants cause it."}, {"member": "Hf0.5Zr0.5O2", "note": "The film leaves its phase with the dopants in the middle, so no value here counts from that. The undoped film may have such a lower form too, whether or not its own record has found one, so this doesn't show that the dopants cause it.", "r²SCAN+rVV10": -0.42, "r²SCAN": -0.395, "PBEsol": -0.361, "LDA": -0.35, "one-shot HSE06": -0.372}], "agreement": {"margin": 0.03, "all methods": {"on_each_member's_sign": {"agree": 2, "disagree": 0}, "on_each_pair's_order": {"agree": 0, "disagree": 0, "too_close_to_tell": 1}}, "r²SCAN against r²SCAN+rVV10": {"on_each_member's_sign": {"agree": 2, "disagree": 0}, "on_each_pair's_order": {"agree": 0, "disagree": 0, "too_close_to_tell": 1}, "mean_difference": 0.047, "mean_absolute_difference_as_percent_of_the_mean_size": 11.0, "mean_absolute_difference_in_changes_between_members_as_percent_of_their_mean_size": null}, "PBEsol against r²SCAN+rVV10": {"on_each_member's_sign": {"agree": 2, "disagree": 0}, "on_each_pair's_order": {"agree": 0, "disagree": 0, "too_close_to_tell": 1}, "mean_difference": 0.081, "mean_absolute_difference_as_percent_of_the_mean_size": 18.9, "mean_absolute_difference_in_changes_between_members_as_percent_of_their_mean_size": null}, "LDA against r²SCAN+rVV10": {"on_each_member's_sign": {"agree": 2, "disagree": 0}, "on_each_pair's_order": {"agree": 0, "disagree": 0, "too_close_to_tell": 1}, "mean_difference": 0.087, "mean_absolute_difference_as_percent_of_the_mean_size": 20.3, "mean_absolute_difference_in_changes_between_members_as_percent_of_their_mean_size": null}, "one-shot HSE06 against r²SCAN+rVV10": {"on_each_member's_sign": {"agree": 2, "disagree": 0}, "on_each_pair's_order": {"agree": 0, "disagree": 0, "too_close_to_tell": 1}, "mean_difference": 0.103, "mean_absolute_difference_as_percent_of_the_mean_size": 24.2, "mean_absolute_difference_in_changes_between_members_as_percent_of_their_mean_size": null}}}, {"quantity": "the solution energy in the top layer, against the dopants' and the host's own compounds, in eV for each atom of the first-named dopant", "methods_and_checks": ["Single points, in VASP unless another code is named, on r²SCAN+rVV10 structures that the learned potential PET-MAD searched, at 0 K with static nuclei. One-shot HSE06 is HSE06's energy and levels on r²SCAN+rVV10's orbitals, without self-consistency. Each member is in the lowest form that was found to keep its phase and its dopants' depth, and their sites in those needn't be alike. r²SCAN+rVV10's segregation energies, against 4 estimated from annealed surfaces (Y in ZrO2 and Al2O3, Ca in MgO and Mg in Al2O3): 143% off on average (our mark is 50%), and 3 are too large in size; 4 of 4 have the right sign. This missed our marks. Their trends across dopants, and the solution energies, are unchecked. A search with twice the effort, from another seed, found a lower form, by over 0.05 eV a cell, in 3 of 35 of the dopants' depths that keep their phase. The largest gain was 1.05 eV a cell, or 70% of their mean solution energy."], "members": [{"member": "HfO2", "note": "The film leaves its phase with the dopants in the middle, so no value here counts from that. The undoped film may have such a lower form too, whether or not its own record has found one, so this doesn't show that the dopants cause it.", "r²SCAN+rVV10": -0.104, "r²SCAN": 0.016, "PBEsol": -0.01, "LDA": -0.044, "one-shot HSE06": 0.201}, {"member": "ZrO2", "note": "The film leaves its phase with the dopants in the second layer and in the middle, so no value here counts from that. The undoped film may have such a lower form too, whether or not its own record has found one, so this doesn't show that the dopants cause it.", "r²SCAN+rVV10": -0.084, "r²SCAN": 0.004, "PBEsol": -0.251, "LDA": -0.423, "one-shot HSE06": -0.036}, {"member": "Hf0.5Zr0.5O2", "note": "The film leaves its phase with the dopants in the middle, so no value here counts from that. The undoped film may have such a lower form too, whether or not its own record has found one, so this doesn't show that the dopants cause it.", "r²SCAN+rVV10": -0.189, "r²SCAN": -0.064, "PBEsol": -0.036, "LDA": -0.078, "one-shot HSE06": 0.165}], "agreement": {"margin": 0.03, "all methods": {"on_each_member's_sign": {"agree": 0, "disagree": 2, "too_close_to_tell": 1}, "on_each_pair's_order": {"agree": 0, "disagree": 1, "too_close_to_tell": 2}}, "r²SCAN against r²SCAN+rVV10": {"on_each_member's_sign": {"agree": 1, "disagree": 0, "too_close_to_tell": 2}, "on_each_pair's_order": {"agree": 2, "disagree": 0, "too_close_to_tell": 1}, "mean_difference": 0.111, "mean_absolute_difference_as_percent_of_the_mean_size": 88.3, "mean_absolute_difference_in_changes_between_members_as_percent_of_their_mean_size": 35.2}, "PBEsol against r²SCAN+rVV10": {"on_each_member's_sign": {"agree": 2, "disagree": 0, "too_close_to_tell": 1}, "on_each_pair's_order": {"agree": 0, "disagree": 1, "too_close_to_tell": 2}, "mean_difference": 0.0267, "mean_absolute_difference_as_percent_of_the_mean_size": 109.8, "mean_absolute_difference_in_changes_between_members_as_percent_of_their_mean_size": 304.8}, "LDA against r²SCAN+rVV10": {"on_each_member's_sign": {"agree": 3, "disagree": 0}, "on_each_pair's_order": {"agree": 1, "disagree": 1, "too_close_to_tell": 1}, "mean_difference": -0.056, "mean_absolute_difference_as_percent_of_the_mean_size": 135.3, "mean_absolute_difference_in_changes_between_members_as_percent_of_their_mean_size": 428.6}, "one-shot HSE06 against r²SCAN+rVV10": {"on_each_member's_sign": {"agree": 1, "disagree": 2}, "on_each_pair's_order": {"agree": 1, "disagree": 1, "too_close_to_tell": 1}, "mean_difference": 0.236, "mean_absolute_difference_as_percent_of_the_mean_size": 187.5, "mean_absolute_difference_in_changes_between_members_as_percent_of_their_mean_size": 291.4}}}, {"quantity": "the change in the top's vacuum level over the bottom's, with the dopants in the top layer, in eV", "methods_and_checks": ["Single points, in VASP unless another code is named, on r²SCAN+rVV10 structures that the learned potential PET-MAD searched, at 0 K with static nuclei. One-shot HSE06 is HSE06's energy and levels on r²SCAN+rVV10's orbitals, without self-consistency. Each member is in the lowest form that was found to keep its phase and its dopants' depth, and their sites in those needn't be alike. It hasn't been checked against measurements. A search with twice the effort, from another seed, found a lower form, by over 0.05 eV a cell, in 3 of 35 of the dopants' depths that keep their phase. The largest gain was 1.05 eV a cell, or 70% of their mean solution energy. A doped film often has several nearly tied forms, and which is lowest can change the vacuum's step by 1 eV, or as much as its whole size."], "members": [{"member": "HfO2", "note": "The film leaves its phase with the dopants in the middle, so no value here counts from that. The undoped film may have such a lower form too, whether or not its own record has found one, so this doesn't show that the dopants cause it.", "r²SCAN+rVV10": -0.04, "r²SCAN": -0.04, "PBEsol": -0.03, "LDA": -0.04}, {"member": "ZrO2", "note": "The film leaves its phase with the dopants in the second layer and in the middle, so no value here counts from that. The undoped film may have such a lower form too, whether or not its own record has found one, so this doesn't show that the dopants cause it.", "r²SCAN+rVV10": 0.87, "r²SCAN": 0.88, "PBEsol": 0.79, "LDA": 0.8}, {"member": "Hf0.5Zr0.5O2", "note": "The film leaves its phase with the dopants in the middle, so no value here counts from that. The undoped film may have such a lower form too, whether or not its own record has found one, so this doesn't show that the dopants cause it.", "r²SCAN+rVV10": -0.06, "r²SCAN": -0.05, "PBEsol": -0.05, "LDA": -0.05}], "agreement": {"margin": 0.05, "all methods": {"on_each_member's_sign": {"agree": 1, "disagree": 0, "too_close_to_tell": 2}, "on_each_pair's_order": {"agree": 2, "disagree": 0, "too_close_to_tell": 1}}, "r²SCAN against r²SCAN+rVV10": {"on_each_member's_sign": {"agree": 1, "disagree": 0, "too_close_to_tell": 2}, "on_each_pair's_order": {"agree": 2, "disagree": 0, "too_close_to_tell": 1}, "mean_difference": 0.00667, "mean_absolute_difference_as_percent_of_the_mean_size": 2.1, "mean_absolute_difference_in_changes_between_members_as_percent_of_their_mean_size": 1.1}, "PBEsol against r²SCAN+rVV10": {"on_each_member's_sign": {"agree": 1, "disagree": 0, "too_close_to_tell": 2}, "on_each_pair's_order": {"agree": 2, "disagree": 0, "too_close_to_tell": 1}, "mean_difference": -0.02, "mean_absolute_difference_as_percent_of_the_mean_size": 10.3, "mean_absolute_difference_in_changes_between_members_as_percent_of_their_mean_size": 9.7}, "LDA against r²SCAN+rVV10": {"on_each_member's_sign": {"agree": 1, "disagree": 0, "too_close_to_tell": 2}, "on_each_pair's_order": {"agree": 2, "disagree": 0, "too_close_to_tell": 1}, "mean_difference": -0.02, "mean_absolute_difference_as_percent_of_the_mean_size": 8.2, "mean_absolute_difference_in_changes_between_members_as_percent_of_their_mean_size": 8.6}}}]}